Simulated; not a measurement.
{"formula": "TlCdVCl6", "space_group": "C2/c", "property": "magnetic ground state among collinear orders", "method": {"name": "r²SCAN+U+rVV10 (U = 1 eV on V)", "program": "dft", "known_error": "On oxides and halides with a U in our tests, it told rightly whether a magnet has a net moment or is an antiferromagnet in 158 of 184, missed measured ordered moments by 0.3 μB on average, and gave an order to 10 of 11 that really have none. Its competing phases and elements may have used any of our builds. Put on one zero, their energies agreed within 0.13 meV per atom in nine of ten, but about one magnetic run in fifty ended in another state."}, "notes": ["The moments are spins alone, and a site's is that within a sphere whose radius is about 0.4 of its atom's shortest bond.", "The values with spin–orbit coupling rest on a further run, with no atom moved and the spins started along c. All the others leave it out.", "In our tests on five chlorides and bromides, the gap in r²SCAN with a U was up to 1.5 eV too narrow.", "The nearest spins form triangles, whose three spins can't all be opposed. So a non-collinear order, which this search leaves out, may be lower.", "With a U, an order of the d orbitals can distort a crystal far more than it really does."], "caution": "Some of these results are doubtful; see the notes after them.", "structure": {"cell": {"a": 6.58, "b": 11.393, "c": 13.36, "beta": 90.69}, "sites": [["Tl", "4a", 0, 0, 0], ["Cd", "4e", 0, 0.3335, 0.25], ["V", "4e", 0, 0.6681, 0.25], ["Cl", "8f", 0.1192, 0.4873, 0.8578], ["Cl", "8f", 0.1684, 0.1945, 0.8566], ["Cl", "8f", 0.2048, 0.1794, 0.3548]], "relaxed_in": "r²SCAN+U+rVV10 (U = 1 eV on V)", "starting_structure": "a calculated one from the Alexandria database"}, "values": {"magnetic_order": "antiferromagnetic", "kind_of_order_is_decided_in_this_method": true, "net_moment_μB_per_formula_unit": 0.0, "site_moments_μB": {"V": [1.75, -1.75]}, "with_spin_orbit": {"sizes_of_spin_moments_μB": {"V": 1.75}}, "without_it_on_the_same_k_points": {"sizes_of_spin_moments_μB": {"V": 1.75}}, "list_of_orders": [{"order": "the ground state's order (spins opposed in 2/3 of the V–V pairs at 6.58 Å and none at 7.64 Å)", "energy_meV_per_magnetic_atom": -0.5}, {"order": "spins opposed in 2/3 of the V–V pairs at 6.58 Å and all at 7.64 Å", "energy_meV_per_magnetic_atom": -0.5}, {"order": "spins opposed in 2/3 of the V–V pairs at 6.58 Å and half at 7.64 Å", "energy_meV_per_magnetic_atom": -0.5}, {"order": "parallel spins", "energy_meV_per_magnetic_atom": 0}]}, "ground_state": {"method": "r²SCAN+U+rVV10", "program": "dft", "energy_above_hull_meV_per_atom": 36}, "notes_on_the_results": {"notes": ["By their coarse meshes of k-points, the list's energies can be several meV off.", "The lowest orders that were compared lie within 1 meV per magnetic atom of each other, so in this method the crystal would order only below about 10 K, if at all, unless other pairs of spins couple more strongly.", "The crystal's relaxation began in space group P-31c with 18 atoms in the primitive cell, and didn't keep that symmetry.", "Spins are opposed in 2/3 of the V–V pairs at 6.58 Å and in none at 7.64 Å. The spins form alternating (1 0 −1) layers, 3.0 Å apart. With its spins parallel, the net moment is 2.00 μB per formula unit, which counts the spin outside the spheres too.", "This is the lowest state found from ten collinear starts. The list's distances and energies, per V, are from rougher runs with fewer k-points, on the structure relaxed from parallel spins. With the full k-points, and relaxed only where that promised a gain, this state lies 0.5 meV per V below parallel spins. Relaxing this order promised next to no gain, so its structure is the one to which the parallel start relaxed. The list leaves out further states, from 0.0 up.", "The electrons with a U may settle in several states, and this is the lowest that a search found in this cell. The orbitals with a U have less symmetry than the starting structure, and the atoms were free to follow. A run that starts from free atoms' orbitals, with high parallel spins, ends instead in a metal. That lies 40 meV per atom above the lowest state that a search of the orbitals finds, with both on a starting guess that a learned potential had relaxed and DFT hadn't."]}}